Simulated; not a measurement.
{"formula": "ZnTi2Se4", "space_group": "Fd-3m", "property": "electric field gradients and quadrupole couplings", "method": {"name": "r²SCAN", "program": "dft", "known_error": "In our tests on 74 crystals, none a known magnet or with a U, 83 quadrupole couplings lay typically 10% from the measured ones, but small ones can be far off, and in four salts with nearly degenerate d orbitals Fe's Mössbauer splittings were mostly 1.6 to 3 times too large."}, "notes": ["The gradients are for atoms at rest. Vzz is the tensor's principal value of largest size. A coupling is the size of eQVzz/h, for the isotope's tabulated quadrupole moment Q (Stone, IAEA, INDC(NDS)-0833, 2021).", "The gradients are those of the magnetic state, whose order, uneven filling of the orbitals or slight distortion can give a site a gradient or an asymmetry that the structure's symmetry forbids. Where it makes a site's atoms differ, the largest is given. An NQR line leaves out the hyperfine field of that order, which would split it.", "The remaining notes are on the crystal's structure and ground state.", "Without a U, r²SCAN can turn an insulating sulfide or selenide with moments into a metal, as r²SCAN did GaV₄S₈ in our tests, though most such metals had no gap in HSE06 either.", "r²SCAN can give a metal moments that are too large, or that the real one lacks, and can choose the wrong order."], "caution": "Some of these results are doubtful; see the notes after them.", "values": {"sites": {"Zn": {"Vzz_1e21_V_per_m2": 0.0}, "Ti": {"Vzz_1e21_V_per_m2": -3.45, "asymmetry": 0.0, "Vzz_axis": "along ⟨111⟩", "isotope": "49Ti", "quadrupole_coupling_size_MHz": 20.6, "highest_NQR_line_MHz": 4.41}, "Se": {"Vzz_1e21_V_per_m2": 6.82, "asymmetry": 0.0}}}, "structure": {"origin_choice": 2, "cell": {"a": 10.707}, "sites": [["Zn", "8a", 0.125, 0.125, 0.125], ["Ti", "16d", 0.5, 0.5, 0.5], ["Se", "32e", 0.256, 0.256, 0.256]], "relaxed_in": "r²SCAN", "starting_structure": "a calculated one from the Alexandria database"}, "ground_state": {"method": "r²SCAN", "program": "dft", "energy_above_hull_meV_per_atom": 31, "magnetic_order": "ferromagnetic"}, "notes_on_the_results": {"notes": ["Among the atoms of Ti, Vzz lies along 4 different directions.", "At Se, a coarser mesh of k-points may change the gradient by up to a quarter, or by 0.04 × 10²¹ V/m² where it is small.", "The remaining notes are on the crystal's structure and ground state.", "The Ti ions lie on a symmetry axis and, by a rough count from the net moment, may have their d level partly filled, and no run started from a Jahn–Teller distortion that alternates from ion to ion. So r²SCAN could have missed a gap that needs such a distortion, or an order of the orbitals or charges."]}, "run_times": {"this_property": ["r²SCAN single point with electric field gradients, 2 runs (14 atoms, spin-polarised): 18 s (7×7×7 k-mesh) and 29 s (9×9×9 k-mesh) on 16 vCPUs (AMD EPYC)."]}}